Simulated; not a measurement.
{"formula": "Gd2YN3", "space_group": "P-3m1", "property": "electric field gradients and quadrupole couplings", "method": {"name": "r²SCAN", "program": "dft", "known_error": "In our tests on 74 crystals, none a known magnet or with a U, 83 quadrupole couplings lay typically 10% from the measured ones, but small ones can be far off, and in four salts with nearly degenerate d orbitals Fe's Mössbauer splittings were mostly 1.6 to 3 times too large."}, "notes": ["The gradients are for atoms at rest. Vzz is the tensor's principal value of largest size. A coupling is the size of eQVzz/h, for the isotope's tabulated quadrupole moment Q (Stone, IAEA, INDC(NDS)-0833, 2021). A site's number counts its element's sites in the structure's order.", "Spin–orbit coupling is left out, which can move the gradients at and beside Gd. In our tests it moved some heavy elements' by next to nothing, and Bi's in Bi₂Se₃ by over half.", "The gradient at Gd is less sure than the known error says: in our tests on three metals, Gd's was 0.4 to 1.6 times the measured one.", "The gradients are those of the magnetic state, whose order, uneven filling of the orbitals or slight distortion can give a site a gradient or an asymmetry that the structure's symmetry forbids. Where it makes a site's atoms differ, the largest is given. An NQR line leaves out the hyperfine field of that order, which would split it.", "The remaining notes are on the crystal's structure and ground state.", "r²SCAN can choose the wrong magnetic order in a metal."], "caution": "Some of these results are doubtful; see the notes after them.", "values": {"sites": {"Gd": {"Vzz_1e21_V_per_m2": -0.73, "asymmetry": 0.0, "isotope": "155Gd", "quadrupole_coupling_size_MHz": 22.4, "highest_NQR_line_MHz": 11.2}, "Y": {"Vzz_1e21_V_per_m2": 0.56, "asymmetry": 0.0}, "N1": {"Vzz_1e21_V_per_m2": 0.01}, "N2": {"Vzz_1e21_V_per_m2": 0.0}}}, "structure": {"cell": {"a": 3.499, "c": 8.574}, "sites": [["Gd", "2d", "1/3", "2/3", 0.3319], ["Y", "1a", 0, 0, 0], ["N", "1b", 0, 0, 0.5], ["N", "2d", "1/3", "2/3", 0.8361]], "relaxed_in": "r²SCAN", "starting_structure": "a calculated one from the Open Quantum Materials Database"}, "ground_state": {"method": "r²SCAN", "program": "dft", "energy_above_hull_meV_per_atom": 3, "magnetic_order": "ferromagnetic", "kind_of_order_is_decided_in_this_method": false}, "notes_on_the_results": {"notes": ["By Löwdin's projections, N1's p orbital along the axis of Vzz holds 1.40 electrons, and the two across it 1.40 each on average. These counts move charge from anions to cations, so they compare only between sites with like neighbours, and to about 0.03 electron. In our tests an imbalance of under 0.2 electron followed the gradient poorly.", "At N2, Vzz is under 0.005 in size, and is counted as zero.", "At Gd and Y, a coarser mesh of k-points may change the gradient by up to a quarter, or by 0.04 × 10²¹ V/m² where it is small.", "At N1 the asymmetry comes out as 0.00, with Vzz along c, and 14N's coupling and highest NQR line as 0.006 and 0.0045 MHz. Only Vzz is given as a value, and it shows only that the gradient is near zero, since in a metal so small a one may be mostly the k-mesh's noise.", "The remaining notes are on the crystal's structure and ground state.", "The magnetic order is undecided, since the lowest states are too close to rank with confidence.", "The gap depends on the order: in r²SCAN and on the same k-points, another state, with opposed spins and no net moment, has a gap of 0.27 eV.", "The ground state's bands, in r²SCAN, touch or overlap only slightly, and that functional can close a real gap."]}, "run_times": {"this_property": ["r²SCAN single point with electric field gradients, 2 runs (6 atoms, spin-polarised): 21 s (1,944 k-points) and 27 s (4,608 k-points) on 16 vCPUs (AMD EPYC).", "r²SCAN single point (6 atoms, 1,152 k-points, spin-polarised): 50 s on 4 vCPUs (Intel Xeon).", "Together these used 16 vCPU-minutes."]}}